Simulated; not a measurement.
{"material": "amorphous Ge₁₇As₈Se₇₅", "nominal_atomic_percent": {"As": 8.0, "Ge": 17.0, "Se": 75.0}, "how_its_cells_were_made": "A learned potential (a NEP) cooled 6 melts of about 100 atoms (starting temperature 1200 K) at 0.7 K/ps, under 0.3 GPa, and another, PET-MAD, annealed them. VASP, in r²SCAN+rVV10 without spin, then relaxed each glass's atoms and volume at 0 K. The melts were cooled under a load, which was chosen to bring six trial glasses near their measured densities. So fast a quench leaves more disorder than a real glass has, and the composition may really crystallise or unmix.", "cells": 6, "density": {"method": "The volume that VASP's r²SCAN+rVV10 gave after the learned potential's quench.", "known_error": "It was about 4% under the measured density in 32 chalcogenide glasses and films.", "g_per_cm3": 4.17}, "thermal_conductivity": {"method": "Calculated by the harmonic theory of Allen and Feldman, in r²SCAN+rVV10 without spin, by our plane-wave PAW DFT code. That relaxed each cell's atoms again at its volume, to 0.003 eV/Å, and found its force constants by perturbation theory, at 300 eV and Γ. They were interpolated to 4×4×4 wavevectors, with the long-ranged forces of the Born charges. A mode's diffusivity sums its couplings to the others by the heat flux, and we gave that sum's delta function a Gaussian's standard deviation of 0.38 meV, which is four spacings of the lower half of the modes. The modes have Bose–Einstein statistics, and the structure is frozen at every temperature. Anharmonicity, the long free paths of sound waves, any electrons' heat and a film's interfaces are left out.", "known_error": "It usually reads low, and it failed its check on changes. For about 35 chalcogenide glasses and films at room temperature, it gave a median of about 0.75 of the measured value, and 0.6 to 1.15 for eight in ten. Most bulk selenides read about 0.7, as did Ge₂Sb₂Te₅, the best-measured film, while one laboratory's films and two Te-rich glasses mostly read high. It followed the changes among bulk Ge–Ga–Se glasses, but among like tellurides it did worse than assuming none. Other temperatures are unchecked, and many such glasses soften or crystallise below 600 K.", "numerical_tests": "In tests on about ten chalcogenide cells, another k-point moved the value at 300 K by up to 4%, and the recommended 500 eV by about 1% at most. Leaving out the Born charges' forces lowered it by 2 to 6%. VASP's force constants, with our own sum, gave 7% more in one cell. Twice the atoms moved GeSe₂'s by −1 ± 3%.", "at_300_k_w_per_m_k": 0.132, "its_standard_error_over_the_cells": 0.003, "by_cell_at_300_k_w_per_m_k": {"1": 0.129, "2": 0.144, "3": 0.129, "4": 0.133, "5": 0.126, "6": 0.132}, "thermal_diffusivity_at_300_k_mm2_per_s": 0.104, "by_temperature_w_per_m_k": {"100 K": 0.119, "150 K": 0.126, "200 K": 0.13, "250 K": 0.131, "300 K": 0.132, "400 K": 0.133, "500 K": 0.134, "600 K": 0.134}}, "minimum_thermal_conductivity": {"method": "Cahill and Pohl's formula, for comparison, with the speeds of sound from Voigt's averages of VASP's r²SCAN+rVV10 elastic constants. For those a learned potential proposed how the ions follow a strain.", "known_error": "It reads high. For about 35 chalcogenides, the value at 300 K was a median 1.3 times the measured one, and 1.1 to 2.1 for eight in ten. Such cells' Young's moduli average about 14% under the measured ones, so the speeds are probably a little low.", "longitudinal_and_transverse_speeds_km_per_s": [2.04, 1.08], "at_300_k_w_per_m_k": 0.24, "at_high_temperature_w_per_m_k": 0.24}, "thermodynamics": {"method": "Our harmonic sums over the same r²SCAN+rVV10 modes of our DFT code, at constant volume.", "known_error": "They weren't checked against measurements. They leave out anharmonicity, expansion, the glass transition and the configurational entropy.", "heat_capacity_j_per_g_k": {"100 K": 0.22, "150 K": 0.263, "200 K": 0.285, "250 K": 0.297, "300 K": 0.304, "400 K": 0.311, "500 K": 0.315, "600 K": 0.317}, "vibrational_entropy_at_300_k_j_per_k_and_mole_of_atoms": 41.6, "zero_point_energy_mev_per_atom": 27.2}, "vibrations": {"method": "Our sums over the same harmonic r²SCAN+rVV10 modes and Allen–Feldman diffusivities of our DFT code, with the cells pooled. A participation ratio is 1 where all atoms share a mode's energy equally.", "known_error": "They weren't checked against measurements. In four cells of various glasses, VASP's wavenumbers agreed within about 5 cm⁻¹ (root mean square). So small a cell describes the lowest band poorly, and overstates a localised mode's participation ratio.", "columns": ["per cent of the modes", "their mean diffusivity in mm²/s", "per cent of the conductivity at 300 K", "their mean participation ratio at Γ", "per cent of the infrared intensity at Γ, by the Born charges of every cell"], "by_wavenumber_per_cm": {"0 to 20": [3.5, 0.387, 13.6, 0.41, 0.2], "20 to 40": [9.4, 0.249, 23.8, 0.47, 0.6], "40 to 60": [10.4, 0.186, 19.5, 0.45, 1.1], "60 to 80": [10.5, 0.142, 15.0, 0.43, 1.8], "80 to 100": [9.6, 0.11, 10.6, 0.41, 2.5], "100 to 120": [8.6, 0.077, 6.6, 0.38, 2.9], "120 to 140": [5.8, 0.049, 2.8, 0.29, 1.6], "140 to 160": [2.0, 0.02, 0.4, 0.16, 0.7], "160 to 180": [0.3, 0.003, 0.0, 0.05, 0.7], "180 to 200": [4.1, 0.01, 0.4, 0.11, 2.8], "200 to 220": [3.5, 0.012, 0.4, 0.08, 9.0], "220 to 240": [5.3, 0.019, 0.9, 0.1, 15.8], "240 to 260": [7.6, 0.027, 1.8, 0.14, 23.2], "260 to 280": [9.5, 0.03, 2.5, 0.17, 17.9], "280 to 300": [6.3, 0.024, 1.3, 0.13, 11.2], "300 to 320": [3.2, 0.019, 0.5, 0.1, 7.1], "320 to 340": [0.3, 0.008, 0.0, 0.05, 0.9]}}, "dielectric_response": {"method": "Perturbation theory in r²SCAN+rVV10 by our DFT code, on one shifted k-point, with the ions' part from the harmonic modes at Γ. One soft mode can dominate that part in a cell, so these are medians over every cell.", "known_error": "These weren't checked against measurements, and defect levels in a quenched cell's gap can inflate them. In 99 chalcogenide cells the electronic constant was a median 6% above that of a method in VASP, and the static one 9%.", "electronic_dielectric_constant": 6.55, "static_dielectric_constant": 8.92, "mean_born_charges_e": {"As": 1.64, "Ge": 2.39, "Se": -0.72}}, "run_times": ["r²SCAN+rVV10 relaxation, perturbation theory with a field and Allen–Feldman sums in our DFT code, 6 runs (100 atoms): 1,003 to 1,402 s each on 16 vCPUs (AMD EPYC)."]}